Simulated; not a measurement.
{"formula": "Re2C", "space_group": "P6_3/mmc", "property": "plasma frequency and Fermi velocity", "method": {"name": "r²SCAN", "program": "The DFT code and BoltzTraP2 26.3.1", "known_error": "In our tests on 28 metals, its plasma frequencies missed the measured ones by 13% in the median and were mostly too high, most of all in the magnets Fe and FeSn, at 1.7 and 2.6 times the measured."}, "notes": ["BoltzTraP2 interpolated the bands from 3740 irreducible k-points. The sums over the Fermi surface are at 300 K, without spin–orbit coupling. The plasma frequency is Drude's, unscreened. All electrons are taken to have one mean free path λ, which isn't calculated. Correlations that make electrons heavier are left out."], "values": {"plasma_frequency_eV": 6.2, "rms_fermi_velocity_1e5_m_per_s": 8.57, "resistivity_times_mean_free_path_1e-16_ohm_m2": 11.0, "lowest_plasma_frequency_eV": 5.1, "highest_plasma_frequency_eV": 7.96, "resistivity_times_mean_free_path_along_best_axis_1e-16_ohm_m2": 6.77, "resistivity_times_mean_free_path_along_worst_axis_1e-16_ohm_m2": 16.0}, "structure": {"cell": {"a": 2.846, "c": 9.848}, "sites": [["Re", "4f", "1/3", "2/3", 0.6083], ["C", "2c", "1/3", "2/3", 0.25]], "relaxed_in": "r²SCAN", "starting_structure": "a calculated one from the Materials Project"}, "ground_state": {"method": "r²SCAN", "program": "dft", "energy_above_hull_meV_per_atom": 0, "magnetic_order": "none"}, "notes_on_the_results": {"notes": ["The plasma frequency is 5.10 eV in the ab plane and 7.96 along c, with a root mean square of 6.20. On their own k-mesh, these sums have 0.23 states per eV and atom at the Fermi level.", "The resistivity times λ is 16.0 × 10⁻¹⁶ Ω m² in the ab plane and 6.77 along c, with a harmonic mean of 11.0."]}, "run_times": {"this_property": ["r²SCAN single point with band energies, 6 runs (6 atoms, 784 k-points): from 7 s (bands at 90 k-points) to 14 s (bands at 320 k-points) on 4 vCPUs (AMD EPYC), summing to 65 s.", "r²SCAN single point with band energies, 4 runs (6 atoms, 784 k-points): from 9 s (bands at 612 k-points) to 13 s (bands at 1,870 k-points) on 16 vCPUs (AMD EPYC), summing to 46 s.", "BoltzTraP2, band interpolation and Boltzmann transport, 4 runs (6 atoms, 5 bands): from 10 s (90 irreducible k-points) to 22 s (1,344 irreducible k-points) on 4 vCPUs (Intel Xeon), summing to 57 s.", "BoltzTraP2, band interpolation and Boltzmann transport (6 atoms, 5 bands, 3,740 irreducible k-points): 92 s on 32 vCPUs (Intel Xeon).", "Together these used 69 vCPU-minutes."]}}